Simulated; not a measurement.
{"formula": "Zn2TeSe", "space_group": "I-42d", "property": "point defect", "of": {"defect": "Li on Zn's site"}, "method": {"name": "DD-RSH-CAM supercell at one k-point, with the atoms held where r²SCAN+rVV10 left them after a search in PBEsol, and corrected for its size", "program": "VASP 6.6.1, with our DFT code for the band gap and the permittivities, and pydefect 0.10.1 for the correction", "known_error": "Four deep acceptors' levels were 0.4 to 1.2 eV deeper than measured."}, "notes": ["Charges from +1 to −1 were calculated, in a supercell of 48 atoms whose images lie 11.0 Å apart. There, at one mean-value k-point, away from Γ, VASP relaxed seven defect structures with PBEsol, and then, with r²SCAN+rVV10, the best at each charge that the defect held. A relaxation stops, often at its first step in the second functional, once it is predicted to gain under 4 meV more in the first or 8 meV in the second, and that gain is counted. One that runs out of steps may have up to 50 meV left. The size correction (after Kumagai and Oba) uses a static permittivity of 10.0.", "Only the nearest neighbours are listed, so longer bonds may be left out.", "A shallow level's depth isn't the hybrid's own, since the model takes its mass and permittivity from the study in r²SCAN.", "The remaining notes are on the crystal's structure and ground state.", "The gap in r²SCAN+rVV10 is typically 20 to 30% too narrow, by our tests.", "With spin–orbit coupling a gap in r²SCAN+rVV10 is usually too narrow, so it needn't be nearer the real one than the gap without."], "caution": "Some of these results are doubtful; see the notes after them.", "values": {"host_band_gap_eV": 2.8, "stable_charges": [0, -1], "transition_levels": [{"charges": "0/-1", "above_valence_band_eV": 0.06, "below_conduction_band_eV": 2.74, "kind": "shallow acceptor"}]}, "structure": {"cell": {"a": 5.861, "c": 11.712}, "sites": [["Zn", "8d", 0.274, 0.25, 0.125], ["Te", "4a", 0, 0, 0], ["Se", "4b", 0, 0, 0.5]], "relaxed_in": "r²SCAN+rVV10", "starting_structure": "a calculated one from the Alexandria database"}, "ground_state": {"method": "r²SCAN+rVV10", "program": "our DFT code", "energy_above_hull_meV_per_atom": 14, "magnetic_order": "none"}, "notes_on_the_results": {"notes": ["VASP then ran DD-RSH-CAM on two of the defect's structures and on the perfect cell, with the atoms held. Those are the states that were stable in r²SCAN or might become so, and the hybrid hasn't tested any other charge. The valence-band top is the perfect cell's highest level, moved by r²SCAN's step from its k-point to the true top, and the gap of 2.8 eV is DD-RSH-CAM's by our DFT code. These values leave out spin–orbit coupling, which narrows the ground state's gap by 0.19 eV. DD-RSH-CAM's share of exact exchange falls from 100% at short range to 14% at long range, which is the inverse of the crystal's electronic permittivity, and is half way between at 0.4 Å.", "As the Fermi level rises through the gap, the defect's charge goes from 0 to −1. (0/−1) is shallow: no deeper state of its hole was found, and a hydrogen-like model with a calculated band mass of 0.4 free-electron masses binds it by roughly 0.055 eV. No positive state was found to be stable in the gap.", "Counting from the valence-band top, the study from r²SCAN+rVV10's energies, in HSE06's gap of 2.3 eV, has (0/−1) shallow, about 0.055 eV from the valence-band top by a hydrogen-like model.", "At a charge of −1, it has 2 Se at 2.46 Å and 2 Te at 2.66 Å, where Zn had 2 Se at 2.46 Å and 2 Te at 2.62 Å.", "In DD-RSH-CAM some of the charge is in a band at a charge of 0, so that state is left out.", "These further numbers aren't settled. A state at a charge of 0 isn't counted, since some of the charge is in a band. If it is counted, then by DD-RSH-CAM's own states, at 0 and −1, (0/−1) lies 0.32 eV above the valence-band top. The energy of so spread a hole depends on the cell. At its one k-point, the perfect crystal's highest filled level lies 0.17 eV below the valence-band top, and the hole gains up to 0.24 eV by exchange with itself.", "The remaining notes are on the crystal's structure and ground state.", "An estimate puts this formula's other structure higher. It rests on a stored DFT result in our DFT code's r²SCAN, shifted by a fit to the scale of our DFT code's r²SCAN+rVV10. Only the shift depends on a structure that a learned potential relaxed."]}, "run_times": {"this_property": ["Our DFT code, r²SCAN DFPT permittivity and Born charges with their ground state (8 atoms, 75 k-points, 7×7×7 k-mesh for the density and further k-points of its own for the field's response): 4.2 min on 4 vCPUs (Intel Xeon).", "Our DFT code, RPA@r²SCAN dielectric matrix at one q-point with its ground state (8 atoms, 4 k-points, 839 empty bands, 150 eV screening cutoff): 11 s on 16 vCPUs (AMD EPYC).", "Our DFT code, DD-RSH-CAM single point (8 atoms, 75 k-points): 46 s on 16 vCPUs (AMD EPYC).", "Our DFT code, DD-RSH-CAM's screened stand-in single point with band energies (8 atoms, 75 k-points, bands at 1 k-point): 51 s on 16 vCPUs (AMD EPYC).", "Our DFT code, r²SCAN single point, 2 runs (8 atoms): 8 s (75 k-points) and 12 s (200 k-points) on 4 vCPUs (AMD EPYC).", "Our DFT code, r²SCAN single point with band energies, 3 runs (8 atoms): from 9 s (75 k-points, bands at 13 k-points) to 35 s (75 k-points, bands at 49 k-points) on 4 vCPUs, summing to 61 s.", "Our DFT code, HSE06 single point with band energies (8 atoms, 75 k-points, bands at 1 k-point): 37 s on 16 vCPUs (AMD EPYC).", "Our DFT code, r²SCAN DFPT Γ-point phonons, permittivity and Born charges with their ground state (8 atoms, 75 k-points, 7×7×7 k-mesh for the density and further k-points of its own for the field's response): 44 s on 16 vCPUs (AMD EPYC).", "pydefect, finite-size charge corrections, 7 runs: 2 to 3 s each on 4 vCPUs, summing to 15 s.", "Its runs, timed or not, include those on the perfect crystal, and the semilocal search for the defect's structures."]}}